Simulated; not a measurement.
{"formula": "Cs2NaTlBi2", "space_group": "Ibam", "property": "effective masses", "method": {"name": "r²SCAN+rVV10 without spin–orbit coupling or phonons, as the bare bands' conductivity masses, averaged over each edge's carriers at 300 K", "program": "The DFT code and BoltzTraP2 26.3.1", "known_error": "In our tests on two lead chalcogenides, of whose gaps spin–orbit coupling takes much, masses without it were about four times the measured ones or more."}, "notes": ["A carrier's mass is the harmonic mean over directions.", "The distance to the next band is the least at one k-point, among the states within 0.1 eV of the edge.", "Coordinates of k are in the reciprocal axes of the conventional cell.", "The remaining notes are on the crystal's structure and ground state.", "Without spin–orbit coupling, the gap in r²SCAN+rVV10 of a compound of Pb, Bi or Po can be far wider than the real one, as it is in PbTe and Bi₂Te₃.", "With spin–orbit coupling a gap in r²SCAN+rVV10 is usually too narrow, so it needn't be nearer the real one than the gap without."], "caution": "Some of these results are doubtful; see the notes after them.", "structure": {"cell": {"a": 7.546, "b": 17.403, "c": 7.553}, "sites": [["Cs", "8j", 0.2426, 0.1682, 0], ["Na", "4a", 0, 0, 0.25], ["Tl", "4b", 0.5, 0, 0.25], ["Bi", "8j", 0.2272, 0.4018, 0]], "relaxed_in": "r²SCAN+rVV10", "starting_structure": "a calculated one from the Alexandria database"}, "values": {"electron_mass_mₑ": 0.68, "electron_masses_by_direction_mₑ": {"along c": 0.47, "along a": 0.48, "along b": 4.8}, "electron_density_of_states_mass_mₑ": 1.1, "effective_density_of_conduction_states_at_300_K_per_cm3": 2.8e+19, "conduction_bottom_at": "Γ", "distance_to_the_next_conduction_band_eV": 0.11, "hole_mass_mₑ": 0.55, "hole_masses_by_direction_mₑ": {"along a": 0.27, "along c": 0.69, "along b": 3.2}, "hole_density_of_states_mass_mₑ": 0.76, "effective_density_of_valence_states_at_300_K_per_cm3": 1.7e+19, "valence_top_at": "zone-boundary point k = (0, 1, 0)", "distance_to_the_next_valence_band_eV": 0.09}, "ground_state": {"method": "r²SCAN+rVV10", "program": "dft", "energy_above_hull_meV_per_atom": 0, "magnetic_order": "none"}, "notes_on_the_results": {"notes": ["Spin–orbit coupling, which is left out, takes much of HSE06's gap, so the real masses may be far from these, and even several times lighter.", "With spin–orbit coupling HSE06 leaves little or no gap, so the real crystal may be a semimetal without these band edges.", "The remaining notes are on the crystal's structure and ground state.", "Spin–orbit coupling takes the ground state's density of states at the Fermi level from 0.00 to 0.24 per eV per atom."]}, "run_times": {"this_property": ["r²SCAN+rVV10 single point with band energies, 6 runs (12 atoms, 48 k-points): from 11 s (bands at 26 k-points) to 61 s (bands at 153 k-points) on 16 vCPUs (Intel Xeon), summing to 4.1 min.", "BoltzTraP2, band interpolation and Boltzmann transport (12 atoms, 5 bands, 656 irreducible k-points): 16 s on 4 vCPUs (AMD EPYC).", "Together these used 66 vCPU-minutes."]}}